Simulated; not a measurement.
{"material": "amorphous Ba₀.₇Nb₀.₃O₁.₄₅ on GaN", "family": "amorphous insulators on GaN and silicon carbide", "design": {"channel": "GaN", "host": "Ba", "guest": "Nb", "share": 0.3, "nitrogen": 0}, "what": "one periodic stack of amorphous Ba₀.₇Nb₀.₃O₁.₄₅ and GaN(0001), with two interfaces", "formula": "Ba28Ga120Nb12H18N120O67", "method": "Quenched from the melt with the learned potential PET-MAD, and partly relaxed in r²SCAN with the channel's inner planes held. The barriers use this stack's line-up, HSE06 edges for the channel, and dielectric-dependent PBE0 edges for the vibrating glass. The channel is two mirrored halves, whose backs are capped with hydrogen and face each other across a gap.", "check_against_measurements": {"summary": "Barriers for holes were compared with 18 photoemission values from three groups, mostly of simple oxides on GaN. A change of insulator within one group's values was 0.63 eV off, against 1.03 eV for predicting no change, but among the metal oxides alone it was hardly better than predicting no change. Barriers for electrons failed the same check (1.6 eV off, no better than no change), and oxynitrides, the interface's own dipole and the other properties are unchecked.", "properties": {"barrier for holes": {"bar": "missed, with an error in a change of 0.63 eV, where 0.5 was allowed and predicting no change gives 1.03", "least_change_taken_as_resolved": "0.65 eV"}}, "failed": {"barrier for electrons": "an error in a change of 1.63 eV, against a bar of 0.50 and 1.60 for predicting no change"}}, "known_limit": "Against 12 measured cases on GaN and SiC, ten of this method's conduction edges were within about 0.8 eV, as often high as low. MgO's was about 3 eV too low, and that of an oxide of Al and Ti 1.5 eV too high. So a change in the barrier for electrons between insulators was no better than predicting none.", "caveats": ["By our own rule, a cell is partly crystallised if its cations' strongest Bragg peak is over half a perfect crystal's. Glassy ones have 0.15 to 0.4 of it, and some lie between.", "The hybrid's gaps of these glasses can miss those of real films by about 2 eV either way. Silica's is 9.9 eV against a measured 8.9 (Afanas'ev and Stesmans, 2000), and MgO's barriers on GaN are 2.3 eV for holes and 0.1 for electrons, against a measured 1.2 and 2.8 (Supardan and colleagues, 2019)."], "quench_ps": 13.8, "partly_crystallised": false, "strongest_bragg_peak_of_the_cations": 0.343, "barriers_ev": {"electrons": 1.06, "holes": 0.862}, "r2scan_gap_at_one_k_point_ev": 1.938, "largest_force_left_ev_angstrom": 0.298, "structure_from_learned_potential": {"lattice_angstrom": [[9.567, 5.524, 0.0], [-9.567, 5.524, 0.0], [0.0, 0.0, 53.251]], "sites_fractional": [["Ga", 0.9936, 0.4963, 0.5283], ["Ga", 0.1713, 0.8281, 0.5311], ["Ga", 0.0054, 0.0015, 0.5285], ["Ga", 0.1569, 0.3274, 0.5261], ["Ga", 0.3391, 0.6661, 0.5278], ["Ga", 0.3354, 0.167, 0.528], ["Ga", 0.4964, 0.5029, 0.5197], ["Ga", 0.6612, 0.8505, 0.5264], ["Ga", 0.5191, 0.0052, 0.5237], ["Ga", 0.6595, 0.3249, 0.5261], ["Ga", 0.8249, 0.6652, 0.5307], ["Ga", 0.8157, 0.1491, 0.5256], ["N", 0.1674, 0.6619, 0.5164], ["N", 0.3402, 0.0005, 0.5172], ["N", 0.1696, 0.1664, 0.5148], ["N", 0.3249, 0.4943, 0.5141], ["N", 0.492, 0.8286, 0.5123], ["N", 0.4965, 0.335, 0.5144], ["N", 0.6632, 0.6756, 0.5162], ["N", 0.8403, 0.9969, 0.5142], ["N", 0.6706, 0.1723, 0.511], ["N", 0.8257, 0.5002, 0.5161], ["N", 0.0009, 0.829, 0.5177], ["N", 0.9882, 0.3244, 0.5158], ["Ga", 0.1669, 0.6667, 0.4794], ["Ga", 0.3333, 0.9991, 0.4792], ["Ga", 0.1668, 0.1662, 0.4784], ["Ga", 0.3302, 0.4996, 0.4772], ["Ga", 0.4987, 0.832, 0.4768], ["Ga", 0.4993, 0.3312, 0.4774], ["Ga", 0.6695, 0.6703, 0.4781], ["Ga", 0.8353, 0.0001, 0.4779], ["Ga", 0.6676, 0.1676, 0.476], ["Ga", 0.8327, 0.5005, 0.4792], ["Ga", 0.0006, 0.8326, 0.4799], ["Ga", 0.9976, 0.3324, 0.4786], ["N", 0.0, 0.5, 0.4661], ["N", 0.1667, 0.8333, 0.4661], ["N", 0.0, 0.0, 0.4661], ["N", 0.1667, 0.3333, 0.4661], ["N", 0.3333, 0.6667, 0.4661], ["N", 0.3333, 0.1667, 0.4661], ["N", 0.5, 0.5, 0.4661], ["N", 0.6667, 0.8333, 0.4661], ["N", 0.5, 0.0, 0.4661], ["N", 0.6667, 0.3333, 0.4661], ["N", 0.8333, 0.6667, 0.4661], ["N", 0.8333, 0.1667, 0.4661], ["Ga", 0.0, 0.5, 0.4294], ["Ga", 0.1667, 0.8333, 0.4294], ["Ga", 0.0, 0.0, 0.4294], ["Ga", 0.1667, 0.3333, 0.4294], ["Ga", 0.3333, 0.6667, 0.4294], ["Ga", 0.3333, 0.1667, 0.4294], ["Ga", 0.5, 0.5, 0.4294], ["Ga", 0.6667, 0.8333, 0.4294], ["Ga", 0.5, 0.0, 0.4294], ["Ga", 0.6667, 0.3333, 0.4294], ["Ga", 0.8333, 0.6667, 0.4294], ["Ga", 0.8333, 0.1667, 0.4294], ["N", 0.1667, 0.6667, 0.4173], ["N", 0.3333, 1.0, 0.4173], ["N", 0.1667, 0.1667, 0.4173], ["N", 0.3333, 0.5, 0.4173], ["N", 0.5, 0.8333, 0.4173], ["N", 0.5, 0.3333, 0.4173], ["N", 0.6667, 0.6667, 0.4173], ["N", 0.8333, 1.0, 0.4173], ["N", 0.6667, 0.1667, 0.4173], ["N", 0.8333, 0.5, 0.4173], ["N", 0.0, 0.8333, 0.4173], ["N", 1.0, 0.3333, 0.4173], ["Ga", 0.1667, 0.6667, 0.3806], ["Ga", 0.3333, 1.0, 0.3806], ["Ga", 0.1667, 0.1667, 0.3806], ["Ga", 0.3333, 0.5, 0.3806], ["Ga", 0.5, 0.8333, 0.3806], ["Ga", 0.5, 0.3333, 0.3806], ["Ga", 0.6667, 0.6667, 0.3806], ["Ga", 0.8333, 1.0, 0.3806], ["Ga", 0.6667, 0.1667, 0.3806], ["Ga", 0.8333, 0.5, 0.3806], ["Ga", 0.0, 0.8333, 0.3806], ["Ga", 1.0, 0.3333, 0.3806], ["N", 0.0, 0.5, 0.3686], ["N", 0.1667, 0.8333, 0.3686], ["N", 0.0, 0.0, 0.3686], ["N", 0.1667, 0.3333, 0.3686], ["N", 0.3333, 0.6667, 0.3686], ["N", 0.3333, 0.1667, 0.3686], ["N", 0.5, 0.5, 0.3686], ["N", 0.6667, 0.8333, 0.3686], ["N", 0.5, 0.0, 0.3686], ["N", 0.6667, 0.3333, 0.3686], ["N", 0.8333, 0.6667, 0.3686], ["N", 0.8333, 0.1667, 0.3686], ["Ga", 0.0, 0.5, 0.3318], ["Ga", 0.1667, 0.8333, 0.3318], ["Ga", 0.0, 0.0, 0.3318], ["Ga", 0.1667, 0.3333, 0.3318], ["Ga", 0.3333, 0.6667, 0.3318], ["Ga", 0.3333, 0.1667, 0.3318], ["Ga", 0.5, 0.5, 0.3318], ["Ga", 0.6667, 0.8333, 0.3318], ["Ga", 0.5, 0.0, 0.3318], ["Ga", 0.6667, 0.3333, 0.3318], ["Ga", 0.8333, 0.6667, 0.3318], ["Ga", 0.8333, 0.1667, 0.3318], ["N", 0.1667, 0.6667, 0.3198], ["N", 0.3333, 1.0, 0.3198], ["N", 0.1667, 0.1667, 0.3198], ["N", 0.3333, 0.5, 0.3198], ["N", 0.5, 0.8333, 0.3198], ["N", 0.5, 0.3333, 0.3198], ["N", 0.6667, 0.6667, 0.3198], ["N", 0.8333, 1.0, 0.3198], ["N", 0.6667, 0.1667, 0.3198], ["N", 0.8333, 0.5, 0.3198], ["N", 0.0, 0.8333, 0.3198], ["N", 1.0, 0.3333, 0.3198], ["H", 0.3333, 1.0, 0.3006], ["H", 0.1667, 0.1667, 0.3006], ["H", 0.3333, 0.5, 0.3006], ["H", 0.5, 0.8333, 0.3006], ["H", 0.6667, 0.6667, 0.3006], ["H", 0.6667, 0.1667, 0.3006], ["H", 0.8333, 0.5, 0.3006], ["H", 0.0, 0.8333, 0.3006], ["H", 1.0, 0.3333, 0.3006], ["Ga", 0.9967, 0.4958, 0.9997], ["Ga", 0.1588, 0.8289, 0.9971], ["Ga", 0.0047, 0.0082, 0.9976], ["Ga", 0.1662, 0.3327, 0.998], ["Ga", 0.3386, 0.6697, 0.0057], ["Ga", 0.3384, 0.1789, 0.0007], ["Ga", 0.5232, 0.4999, 0.0024], ["Ga", 0.6694, 0.8319, 0.9977], ["Ga", 0.5025, 0.011, 0.9969], ["Ga", 0.6708, 0.3531, 0.0032], ["Ga", 0.8192, 0.6509, 0.0027], ["Ga", 0.8386, 0.1694, 0.9966], ["N", 0.168, 0.6659, 0.0111], ["N", 0.329, 0.0004, 0.01], ["N", 0.168, 0.1704, 0.0122], ["N", 0.3443, 0.5015, 0.0094], ["N", 0.5044, 0.8417, 0.0106], ["N", 0.5005, 0.3315, 0.0161], ["N", 0.6681, 0.6748, 0.0145], ["N", 0.8329, 0.0013, 0.0105], ["N", 0.6721, 0.1776, 0.0097], ["N", 0.8422, 0.5035, 0.0155], ["N", 0.9918, 0.8297, 0.01], ["N", 0.0025, 0.3331, 0.0117], ["Ga", 0.1645, 0.6667, 0.0487], ["Ga", 0.3329, 1.0, 0.0474], ["Ga", 0.1663, 0.1667, 0.0484], ["Ga", 0.334, 0.4976, 0.0486], ["Ga", 0.5035, 0.837, 0.0485], ["Ga", 0.4996, 0.3323, 0.051], ["Ga", 0.6672, 0.6686, 0.05], ["Ga", 0.8339, 0.0006, 0.0474], ["Ga", 0.6684, 0.1681, 0.0475], ["Ga", 0.8345, 0.5004, 0.0507], ["Ga", 0.9991, 0.8338, 0.0477], ["Ga", 0.9995, 0.3324, 0.048], ["N", 0.0, 0.5, 0.0608], ["N", 0.1667, 0.8333, 0.0608], ["N", 0.0, 0.0, 0.0608], ["N", 0.1667, 0.3333, 0.0608], ["N", 0.3333, 0.6667, 0.0608], ["N", 0.3333, 0.1667, 0.0608], ["N", 0.5, 0.5, 0.0608], ["N", 0.6667, 0.8333, 0.0608], ["N", 0.5, 0.0, 0.0608], ["N", 0.6667, 0.3333, 0.0608], ["N", 0.8333, 0.6667, 0.0608], ["N", 0.8333, 0.1667, 0.0608], ["Ga", 0.0, 0.5, 0.0975], ["Ga", 0.1667, 0.8333, 0.0975], ["Ga", 0.0, 0.0, 0.0975], ["Ga", 0.1667, 0.3333, 0.0975], ["Ga", 0.3333, 0.6667, 0.0975], ["Ga", 0.3333, 0.1667, 0.0975], ["Ga", 0.5, 0.5, 0.0975], ["Ga", 0.6667, 0.8333, 0.0975], ["Ga", 0.5, 0.0, 0.0975], ["Ga", 0.6667, 0.3333, 0.0975], ["Ga", 0.8333, 0.6667, 0.0975], ["Ga", 0.8333, 0.1667, 0.0975], ["N", 0.1667, 0.6667, 0.1096], ["N", 0.3333, 1.0, 0.1096], ["N", 0.1667, 0.1667, 0.1096], ["N", 0.3333, 0.5, 0.1096], ["N", 0.5, 0.8333, 0.1096], ["N", 0.5, 0.3333, 0.1096], ["N", 0.6667, 0.6667, 0.1096], ["N", 0.8333, 1.0, 0.1096], ["N", 0.6667, 0.1667, 0.1096], ["N", 0.8333, 0.5, 0.1096], ["N", 0.0, 0.8333, 0.1096], ["N", 1.0, 0.3333, 0.1096], ["Ga", 0.1667, 0.6667, 0.1463], ["Ga", 0.3333, 1.0, 0.1463], ["Ga", 0.1667, 0.1667, 0.1463], ["Ga", 0.3333, 0.5, 0.1463], ["Ga", 0.5, 0.8333, 0.1463], ["Ga", 0.5, 0.3333, 0.1463], ["Ga", 0.6667, 0.6667, 0.1463], ["Ga", 0.8333, 1.0, 0.1463], ["Ga", 0.6667, 0.1667, 0.1463], ["Ga", 0.8333, 0.5, 0.1463], ["Ga", 0.0, 0.8333, 0.1463], ["Ga", 1.0, 0.3333, 0.1463], ["N", 0.0, 0.5, 0.1583], ["N", 0.1667, 0.8333, 0.1583], ["N", 0.0, 0.0, 0.1583], ["N", 0.1667, 0.3333, 0.1583], ["N", 0.3333, 0.6667, 0.1583], ["N", 0.3333, 0.1667, 0.1583], ["N", 0.5, 0.5, 0.1583], ["N", 0.6667, 0.8333, 0.1583], ["N", 0.5, 0.0, 0.1583], ["N", 0.6667, 0.3333, 0.1583], ["N", 0.8333, 0.6667, 0.1583], ["N", 0.8333, 0.1667, 0.1583], ["Ga", 0.0, 0.5, 0.1951], ["Ga", 0.1667, 0.8333, 0.1951], ["Ga", 0.0, 0.0, 0.1951], ["Ga", 0.1667, 0.3333, 0.1951], ["Ga", 0.3333, 0.6667, 0.1951], ["Ga", 0.3333, 0.1667, 0.1951], ["Ga", 0.5, 0.5, 0.1951], ["Ga", 0.6667, 0.8333, 0.1951], ["Ga", 0.5, 0.0, 0.1951], ["Ga", 0.6667, 0.3333, 0.1951], ["Ga", 0.8333, 0.6667, 0.1951], ["Ga", 0.8333, 0.1667, 0.1951], ["N", 0.1667, 0.6667, 0.2071], ["N", 0.3333, 1.0, 0.2071], ["N", 0.1667, 0.1667, 0.2071], ["N", 0.3333, 0.5, 0.2071], ["N", 0.5, 0.8333, 0.2071], ["N", 0.5, 0.3333, 0.2071], ["N", 0.6667, 0.6667, 0.2071], ["N", 0.8333, 1.0, 0.2071], ["N", 0.6667, 0.1667, 0.2071], ["N", 0.8333, 0.5, 0.2071], ["N", 0.0, 0.8333, 0.2071], ["N", 1.0, 0.3333, 0.2071], ["H", 0.3333, 1.0, 0.2263], ["H", 0.1667, 0.1667, 0.2263], ["H", 0.3333, 0.5, 0.2263], ["H", 0.5, 0.8333, 0.2263], ["H", 0.6667, 0.6667, 0.2263], ["H", 0.6667, 0.1667, 0.2263], ["H", 0.8333, 0.5, 0.2263], ["H", 0.0, 0.8333, 0.2263], ["H", 1.0, 0.3333, 0.2263], ["O", 0.7953, 0.3702, 0.6651], ["O", 0.1614, 0.3453, 0.9639], ["O", 0.3375, 0.5482, 0.8391], ["O", 0.1921, 0.2389, 0.9193], ["Ba", 0.3234, 0.7976, 0.6704], ["Ba", 0.0955, 0.4462, 0.8244], ["O", 0.8506, 0.1617, 0.962], ["Ba", 0.8622, 0.1124, 0.6287], ["Ba", 0.1533, 0.8147, 0.7684], ["O", 0.305, 0.8223, 0.7207], ["O", 0.7173, 0.9007, 0.7777], ["Ba", 0.1871, 0.5586, 0.5884], ["O", 0.14, 0.6512, 0.8722], ["O", 0.1768, 0.2775, 0.8462], ["O", 0.3621, 0.7327, 0.907], ["O", 0.1481, 0.3298, 0.5611], ["O", 0.2192, 0.4842, 0.7304], ["O", 0.8123, 0.8229, 0.7274], ["Nb", 0.0978, 0.7405, 0.845], ["O", 0.0249, 0.0365, 0.5624], ["Ba", 0.4642, 0.6709, 0.7985], ["O", 0.5135, 0.0304, 0.963], ["O", 0.955, 0.273, 0.738], ["Nb", 0.1935, 0.2131, 0.5806], ["O", 0.9944, 0.1749, 0.6674], ["O", 0.3282, 0.3726, 0.5993], ["O", 0.408, 0.6676, 0.5595], ["O", 0.2578, 0.448, 0.7799], ["O", 0.6128, 0.2706, 0.7874], ["Nb", 0.019, 0.1928, 0.9379], ["O", 0.7189, 0.8278, 0.6426], ["Ba", 0.3006, 0.0398, 0.9437], ["O", 0.1025, 0.1161, 0.61], ["O", 0.1734, 0.732, 0.8145], ["Ba", 0.8804, 0.8013, 0.9427], ["O", 0.5167, 0.4701, 0.8179], ["O", 0.915, 0.5814, 0.8409], ["O", 0.4199, 0.6756, 0.6318], ["O", 0.3916, 0.2266, 0.8484], ["O", 0.4329, 0.8974, 0.7715], ["Ba", 0.5469, 0.6156, 0.5897], ["Nb", 0.4631, 0.8644, 0.7387], ["Nb", 0.3295, 0.8663, 0.8902], ["O", 0.0836, 0.6003, 0.6635], ["O", 0.6602, 0.9997, 0.548], ["Nb", 0.0835, 0.3921, 0.7629], ["O", 0.94, 0.4814, 0.9678], ["O", 0.9838, 0.4916, 0.562], ["O", 0.6708, 0.5017, 0.9791], ["O", 0.6438, 0.1927, 0.6162], ["O", 0.9739, 0.3969, 0.6203], ["O", 0.9867, 0.2561, 0.7889], ["Ba", 0.4177, 0.3254, 0.7703], ["O", 0.6587, 0.7848, 0.9645], ["O", 0.5553, 0.5213, 0.6512], ["Ba", 0.6261, 0.9408, 0.9334], ["O", 0.9199, 0.8021, 0.7787], ["Nb", 0.9316, 0.4971, 0.6431], ["Ba", 0.0373, 0.0476, 0.8074], ["O", 0.3001, 0.4896, 0.6818], ["Ba", 0.0296, 0.3737, 0.6938], ["Ba", 0.1738, 0.0903, 0.8783], ["O", 0.8886, 0.6095, 0.6238], ["Ba", 0.4187, 0.0709, 0.8165], ["Nb", 0.3873, 0.5505, 0.7131], ["Ba", 0.2673, 0.2865, 0.648], ["Ba", 0.7832, 0.981, 0.6958], ["O", 0.6091, 0.0312, 0.6639], ["O", 0.5278, 0.7278, 0.6884], ["Ba", 0.716, 0.4884, 0.8761], ["O", 0.6345, 0.6002, 0.769], ["O", 0.3776, 0.9741, 0.6316], ["Ba", 0.7351, 0.1498, 0.7688], ["O", 0.9011, 0.0268, 0.9197], ["O", 0.3161, 0.1679, 0.5633], ["Nb", 0.3868, 0.398, 0.8448], ["O", 0.8184, 0.5445, 0.9155], ["O", 0.3212, 0.9013, 0.8558], ["O", 0.6007, 0.243, 0.5565], ["O", 0.0289, 0.5182, 0.7718], ["Ba", 0.6273, 0.4246, 0.688], ["O", 0.1805, 0.8744, 0.9047], ["Ba", 0.0026, 0.8342, 0.5909], ["Ba", 0.226, 0.4824, 0.8879], ["Nb", 0.7655, 0.7835, 0.7607], ["Ba", 0.4459, 0.0235, 0.5817], ["Ba", 0.7699, 0.5172, 0.7991], ["O", 0.2412, 0.0711, 0.7865], ["Ba", 0.3972, 0.4363, 0.9441], ["O", 0.1948, 0.8309, 0.5652], ["O", 0.4898, 0.7078, 0.7384], ["O", 0.4542, 0.4342, 0.7203], ["Nb", 0.5379, 0.1214, 0.6452], ["O", 0.0581, 0.8873, 0.8451], ["O", 0.1312, 0.8103, 0.9634], ["Ba", 0.748, 0.3162, 0.943], ["O", 0.4757, 0.0287, 0.9032], ["O", 0.4648, 0.2188, 0.6629], ["O", 0.0319, 0.0393, 0.9636], ["O", 0.7808, 0.6539, 0.5645], ["Ba", 0.075, 0.6151, 0.9308], ["O", 0.3888, 0.2561, 0.9693], ["O", 0.6169, 0.0201, 0.7263], ["Ba", 0.7705, 0.4184, 0.5858], ["O", 0.4583, 0.4628, 0.8772], ["O", 0.9951, 0.3288, 0.9201], ["Nb", 0.5521, 0.6855, 0.6542]]}, "structure_after_r2scan": {"lattice_angstrom": [[9.567, 5.524, 0.0], [-9.567, 5.524, 0.0], [0.0, 0.0, 53.251]], "sites_fractional": [["Ga", 0.9991, 0.4987, 0.5283], ["Ga", 0.1779, 0.8315, 0.5312], ["Ga", 0.004, 0.0004, 0.5283], ["Ga", 0.1545, 0.325, 0.5258], ["Ga", 0.3417, 0.6621, 0.5264], ["Ga", 0.3352, 0.1695, 0.5277], ["Ga", 0.4917, 0.5116, 0.5233], ["Ga", 0.6581, 0.8464, 0.5276], ["Ga", 0.5163, 0.003, 0.5239], ["Ga", 0.6598, 0.3301, 0.5272], ["Ga", 0.8285, 0.6659, 0.5303], ["Ga", 0.8136, 0.1496, 0.5258], ["N", 0.1719, 0.6648, 0.5162], ["N", 0.3419, 0.004, 0.5168], ["N", 0.1681, 0.165, 0.5146], ["N", 0.319, 0.4895, 0.5128], ["N", 0.4934, 0.8293, 0.5122], ["N", 0.4966, 0.342, 0.5157], ["N", 0.6655, 0.676, 0.5164], ["N", 0.8368, 0.9961, 0.5148], ["N", 0.6674, 0.1738, 0.5119], ["N", 0.8298, 0.5008, 0.5163], ["N", 0.0042, 0.8301, 0.5178], ["N", 0.9868, 0.3236, 0.5157], ["Ga", 0.1676, 0.6671, 0.4792], ["Ga", 0.3336, 0.9998, 0.4791], ["Ga", 0.1667, 0.1664, 0.4783], ["Ga", 0.3308, 0.4987, 0.4769], ["Ga", 0.4992, 0.8324, 0.4768], ["Ga", 0.4995, 0.3336, 0.4784], ["Ga", 0.6686, 0.6694, 0.4787], ["Ga", 0.8346, 0.9995, 0.4782], ["Ga", 0.6675, 0.1681, 0.4766], ["Ga", 0.8331, 0.5005, 0.4793], ["Ga", 0.0009, 0.8325, 0.48], ["Ga", 0.9975, 0.3324, 0.4787], ["N", 0.0, 0.5, 0.4661], ["N", 0.1667, 0.8333, 0.4661], ["N", 0.0, 0.0, 0.4661], ["N", 0.1667, 0.3333, 0.4661], ["N", 0.3333, 0.6667, 0.4661], ["N", 0.3333, 0.1667, 0.4661], ["N", 0.5, 0.5, 0.4661], ["N", 0.6667, 0.8333, 0.4661], ["N", 0.5, 0.0, 0.4661], ["N", 0.6667, 0.3333, 0.4661], ["N", 0.8333, 0.6667, 0.4661], ["N", 0.8333, 0.1667, 0.4661], ["Ga", 0.0, 0.5, 0.4294], ["Ga", 0.1667, 0.8333, 0.4294], ["Ga", 0.0, 0.0, 0.4294], ["Ga", 0.1667, 0.3333, 0.4294], ["Ga", 0.3333, 0.6667, 0.4294], ["Ga", 0.3333, 0.1667, 0.4294], ["Ga", 0.5, 0.5, 0.4294], ["Ga", 0.6667, 0.8333, 0.4294], ["Ga", 0.5, 0.0, 0.4294], ["Ga", 0.6667, 0.3333, 0.4294], ["Ga", 0.8333, 0.6667, 0.4294], ["Ga", 0.8333, 0.1667, 0.4294], ["N", 0.1667, 0.6667, 0.4173], ["N", 0.3333, 1.0, 0.4173], ["N", 0.1667, 0.1667, 0.4173], ["N", 0.3333, 0.5, 0.4173], ["N", 0.5, 0.8333, 0.4173], ["N", 0.5, 0.3333, 0.4173], ["N", 0.6667, 0.6667, 0.4173], ["N", 0.8333, 1.0, 0.4173], ["N", 0.6667, 0.1667, 0.4173], ["N", 0.8333, 0.5, 0.4173], ["N", 0.0, 0.8333, 0.4173], ["N", 1.0, 0.3333, 0.4173], ["Ga", 0.1667, 0.6667, 0.3806], ["Ga", 0.3333, 1.0, 0.3806], ["Ga", 0.1667, 0.1667, 0.3806], ["Ga", 0.3333, 0.5, 0.3806], ["Ga", 0.5, 0.8333, 0.3806], ["Ga", 0.5, 0.3333, 0.3806], ["Ga", 0.6667, 0.6667, 0.3806], ["Ga", 0.8333, 1.0, 0.3806], ["Ga", 0.6667, 0.1667, 0.3806], ["Ga", 0.8333, 0.5, 0.3806], ["Ga", 0.0, 0.8333, 0.3806], ["Ga", 1.0, 0.3333, 0.3806], ["N", 0.0, 0.5, 0.3686], ["N", 0.1667, 0.8333, 0.3686], ["N", 0.0, 0.0, 0.3686], ["N", 0.1667, 0.3333, 0.3686], ["N", 0.3333, 0.6667, 0.3686], ["N", 0.3333, 0.1667, 0.3686], ["N", 0.5, 0.5, 0.3686], ["N", 0.6667, 0.8333, 0.3686], ["N", 0.5, 0.0, 0.3686], ["N", 0.6667, 0.3333, 0.3686], ["N", 0.8333, 0.6667, 0.3686], ["N", 0.8333, 0.1667, 0.3686], ["Ga", 0.0, 0.5, 0.3318], ["Ga", 0.1667, 0.8333, 0.3318], ["Ga", 0.0, 0.0, 0.3318], ["Ga", 0.1667, 0.3333, 0.3318], ["Ga", 0.3333, 0.6667, 0.3318], ["Ga", 0.3333, 0.1667, 0.3318], ["Ga", 0.5, 0.5, 0.3318], ["Ga", 0.6667, 0.8333, 0.3318], ["Ga", 0.5, 0.0, 0.3318], ["Ga", 0.6667, 0.3333, 0.3318], ["Ga", 0.8333, 0.6667, 0.3318], ["Ga", 0.8333, 0.1667, 0.3318], ["N", 0.1667, 0.6667, 0.3198], ["N", 0.3333, 1.0, 0.3198], ["N", 0.1667, 0.1667, 0.3198], ["N", 0.3333, 0.5, 0.3198], ["N", 0.5, 0.8333, 0.3198], ["N", 0.5, 0.3333, 0.3198], ["N", 0.6667, 0.6667, 0.3198], ["N", 0.8333, 1.0, 0.3198], ["N", 0.6667, 0.1667, 0.3198], ["N", 0.8333, 0.5, 0.3198], ["N", 0.0, 0.8333, 0.3198], ["N", 1.0, 0.3333, 0.3198], ["H", 0.3333, 1.0, 0.3006], ["H", 0.1667, 0.1667, 0.3006], ["H", 0.3333, 0.5, 0.3006], ["H", 0.5, 0.8333, 0.3006], ["H", 0.6667, 0.6667, 0.3006], ["H", 0.6667, 0.1667, 0.3006], ["H", 0.8333, 0.5, 0.3006], ["H", 0.0, 0.8333, 0.3006], ["H", 1.0, 0.3333, 0.3006], ["Ga", 0.9919, 0.4924, 0.9999], ["Ga", 0.1575, 0.8274, 0.9978], ["Ga", 0.0026, 0.0067, 0.998], ["Ga", 0.1646, 0.3317, 0.9975], ["Ga", 0.3373, 0.6691, 0.0057], ["Ga", 0.3382, 0.1773, 0.0005], ["Ga", 0.5228, 0.5023, 0.0022], ["Ga", 0.6671, 0.831, 0.9979], ["Ga", 0.5007, 0.0096, 0.9968], ["Ga", 0.6704, 0.3538, 0.002], ["Ga", 0.8184, 0.6516, 0.0031], ["Ga", 0.8364, 0.168, 0.9967], ["N", 0.1654, 0.663, 0.0112], ["N", 0.328, 0.9991, 0.0102], ["N", 0.1676, 0.1699, 0.0119], ["N", 0.3426, 0.5007, 0.0095], ["N", 0.5028, 0.841, 0.0108], ["N", 0.5002, 0.3323, 0.0156], ["N", 0.6676, 0.675, 0.0148], ["N", 0.8318, 0.0005, 0.0107], ["N", 0.6706, 0.1773, 0.0094], ["N", 0.8395, 0.5032, 0.0156], ["N", 0.9912, 0.8299, 0.0103], ["N", 0.0013, 0.3313, 0.0116], ["Ga", 0.1641, 0.6661, 0.0487], ["Ga", 0.3329, 0.0, 0.0474], ["Ga", 0.1665, 0.1669, 0.0482], ["Ga", 0.3339, 0.4973, 0.0485], ["Ga", 0.5033, 0.8371, 0.0484], ["Ga", 0.4998, 0.3323, 0.0506], ["Ga", 0.667, 0.6686, 0.0501], ["Ga", 0.8335, 0.0004, 0.0474], ["Ga", 0.6682, 0.1686, 0.0472], ["Ga", 0.8339, 0.5, 0.0506], ["Ga", 0.9987, 0.8338, 0.0478], ["Ga", 0.9994, 0.3319, 0.0479], ["N", 0.0, 0.5, 0.0608], ["N", 0.1667, 0.8333, 0.0608], ["N", 0.0, 0.0, 0.0608], ["N", 0.1667, 0.3333, 0.0608], ["N", 0.3333, 0.6667, 0.0608], ["N", 0.3333, 0.1667, 0.0608], ["N", 0.5, 0.5, 0.0608], ["N", 0.6667, 0.8333, 0.0608], ["N", 0.5, 0.0, 0.0608], ["N", 0.6667, 0.3333, 0.0608], ["N", 0.8333, 0.6667, 0.0608], ["N", 0.8333, 0.1667, 0.0608], ["Ga", 0.0, 0.5, 0.0975], ["Ga", 0.1667, 0.8333, 0.0975], ["Ga", 0.0, 0.0, 0.0975], ["Ga", 0.1667, 0.3333, 0.0975], ["Ga", 0.3333, 0.6667, 0.0975], ["Ga", 0.3333, 0.1667, 0.0975], ["Ga", 0.5, 0.5, 0.0975], ["Ga", 0.6667, 0.8333, 0.0975], ["Ga", 0.5, 0.0, 0.0975], ["Ga", 0.6667, 0.3333, 0.0975], ["Ga", 0.8333, 0.6667, 0.0975], ["Ga", 0.8333, 0.1667, 0.0975], ["N", 0.1667, 0.6667, 0.1096], ["N", 0.3333, 1.0, 0.1096], ["N", 0.1667, 0.1667, 0.1096], ["N", 0.3333, 0.5, 0.1096], ["N", 0.5, 0.8333, 0.1096], ["N", 0.5, 0.3333, 0.1096], ["N", 0.6667, 0.6667, 0.1096], ["N", 0.8333, 1.0, 0.1096], ["N", 0.6667, 0.1667, 0.1096], ["N", 0.8333, 0.5, 0.1096], ["N", 0.0, 0.8333, 0.1096], ["N", 1.0, 0.3333, 0.1096], ["Ga", 0.1667, 0.6667, 0.1463], ["Ga", 0.3333, 1.0, 0.1463], ["Ga", 0.1667, 0.1667, 0.1463], ["Ga", 0.3333, 0.5, 0.1463], ["Ga", 0.5, 0.8333, 0.1463], ["Ga", 0.5, 0.3333, 0.1463], ["Ga", 0.6667, 0.6667, 0.1463], ["Ga", 0.8333, 1.0, 0.1463], ["Ga", 0.6667, 0.1667, 0.1463], ["Ga", 0.8333, 0.5, 0.1463], ["Ga", 0.0, 0.8333, 0.1463], ["Ga", 1.0, 0.3333, 0.1463], ["N", 0.0, 0.5, 0.1583], ["N", 0.1667, 0.8333, 0.1583], ["N", 0.0, 0.0, 0.1583], ["N", 0.1667, 0.3333, 0.1583], ["N", 0.3333, 0.6667, 0.1583], ["N", 0.3333, 0.1667, 0.1583], ["N", 0.5, 0.5, 0.1583], ["N", 0.6667, 0.8333, 0.1583], ["N", 0.5, 0.0, 0.1583], ["N", 0.6667, 0.3333, 0.1583], ["N", 0.8333, 0.6667, 0.1583], ["N", 0.8333, 0.1667, 0.1583], ["Ga", 0.0, 0.5, 0.1951], ["Ga", 0.1667, 0.8333, 0.1951], ["Ga", 0.0, 0.0, 0.1951], ["Ga", 0.1667, 0.3333, 0.1951], ["Ga", 0.3333, 0.6667, 0.1951], ["Ga", 0.3333, 0.1667, 0.1951], ["Ga", 0.5, 0.5, 0.1951], ["Ga", 0.6667, 0.8333, 0.1951], ["Ga", 0.5, 0.0, 0.1951], ["Ga", 0.6667, 0.3333, 0.1951], ["Ga", 0.8333, 0.6667, 0.1951], ["Ga", 0.8333, 0.1667, 0.1951], ["N", 0.1667, 0.6667, 0.2071], ["N", 0.3333, 1.0, 0.2071], ["N", 0.1667, 0.1667, 0.2071], ["N", 0.3333, 0.5, 0.2071], ["N", 0.5, 0.8333, 0.2071], ["N", 0.5, 0.3333, 0.2071], ["N", 0.6667, 0.6667, 0.2071], ["N", 0.8333, 1.0, 0.2071], ["N", 0.6667, 0.1667, 0.2071], ["N", 0.8333, 0.5, 0.2071], ["N", 0.0, 0.8333, 0.2071], ["N", 1.0, 0.3333, 0.2071], ["H", 0.3333, 1.0, 0.2263], ["H", 0.1667, 0.1667, 0.2263], ["H", 0.3333, 0.5, 0.2263], ["H", 0.5, 0.8333, 0.2263], ["H", 0.6667, 0.6667, 0.2263], ["H", 0.6667, 0.1667, 0.2263], ["H", 0.8333, 0.5, 0.2263], ["H", 0.0, 0.8333, 0.2263], ["H", 1.0, 0.3333, 0.2263], ["O", 0.811, 0.3788, 0.6641], ["O", 0.1608, 0.3415, 0.9634], ["O", 0.3431, 0.5297, 0.8304], ["O", 0.1777, 0.2165, 0.9193], ["Ba", 0.3384, 0.8246, 0.6693], ["Ba", 0.0892, 0.4321, 0.8253], ["O", 0.8443, 0.1512, 0.9623], ["Ba", 0.8773, 0.126, 0.6284], ["Ba", 0.1664, 0.784, 0.7631], ["O", 0.3278, 0.8165, 0.7193], ["O", 0.7377, 0.8702, 0.7696], ["Ba", 0.2183, 0.5592, 0.5879], ["O", 0.162, 0.6518, 0.8681], ["O", 0.1719, 0.2939, 0.8539], ["O", 0.337, 0.713, 0.9091], ["O", 0.1468, 0.3249, 0.5608], ["O", 0.2322, 0.4707, 0.7287], ["O", 0.8064, 0.7612, 0.7192], ["Nb", 0.0981, 0.7392, 0.8429], ["O", 0.0263, 0.0334, 0.5622], ["Ba", 0.474, 0.6355, 0.7911], ["O", 0.5065, 0.0217, 0.9628], ["O", 0.9716, 0.2476, 0.7382], ["Nb", 0.1914, 0.207, 0.5802], ["O", 0.0032, 0.1719, 0.6677], ["O", 0.3214, 0.3683, 0.5993], ["O", 0.4397, 0.6422, 0.5545], ["O", 0.2781, 0.3907, 0.7751], ["O", 0.6161, 0.2452, 0.7855], ["Nb", 0.0059, 0.1721, 0.9382], ["O", 0.7396, 0.858, 0.6447], ["Ba", 0.2904, 0.0262, 0.9428], ["O", 0.1058, 0.1087, 0.6097], ["O", 0.1774, 0.7568, 0.8119], ["Ba", 0.8701, 0.7855, 0.9437], ["O", 0.5652, 0.4877, 0.8257], ["O", 0.9294, 0.5594, 0.8397], ["O", 0.4393, 0.7235, 0.6271], ["O", 0.3428, 0.2075, 0.8364], ["O", 0.4526, 0.8696, 0.77], ["Ba", 0.5635, 0.5826, 0.5892], ["Nb", 0.485, 0.8484, 0.7367], ["Nb", 0.3002, 0.8388, 0.8901], ["O", 0.0943, 0.6162, 0.6669], ["O", 0.6541, 0.0002, 0.5489], ["Nb", 0.1041, 0.3609, 0.7629], ["O", 0.9214, 0.4634, 0.9686], ["O", 0.0128, 0.5036, 0.5619], ["O", 0.6684, 0.504, 0.9788], ["O", 0.6739, 0.2107, 0.6175], ["O", 0.0123, 0.4204, 0.6216], ["O", 0.9997, 0.2315, 0.7894], ["Ba", 0.4281, 0.2805, 0.7605], ["O", 0.6495, 0.7782, 0.9649], ["O", 0.5646, 0.5522, 0.6419], ["Ba", 0.6051, 0.9211, 0.933], ["O", 0.9251, 0.7614, 0.7712], ["Nb", 0.9565, 0.5113, 0.6442], ["Ba", 0.0448, 0.0137, 0.8002], ["O", 0.2929, 0.4788, 0.6783], ["Ba", 0.0313, 0.3675, 0.6942], ["Ba", 0.1644, 0.0761, 0.8748], ["O", 0.9061, 0.6206, 0.6258], ["Ba", 0.4128, 0.0479, 0.8135], ["Nb", 0.3898, 0.5371, 0.7086], ["Ba", 0.2783, 0.2796, 0.6483], ["Ba", 0.7991, 0.9693, 0.6937], ["O", 0.6193, 0.0476, 0.6659], ["O", 0.5241, 0.7217, 0.6844], ["Ba", 0.747, 0.5655, 0.8733], ["O", 0.6372, 0.5615, 0.7649], ["O", 0.3995, 0.0237, 0.6345], ["Ba", 0.749, 0.1249, 0.7688], ["O", 0.8836, 0.0085, 0.9204], ["O", 0.3201, 0.1695, 0.5632], ["Nb", 0.3893, 0.3949, 0.8437], ["O", 0.8155, 0.5483, 0.9147], ["O", 0.2832, 0.9111, 0.8569], ["O", 0.6174, 0.2694, 0.5592], ["O", 0.0765, 0.5038, 0.7736], ["Ba", 0.6795, 0.5028, 0.6824], ["O", 0.1553, 0.8456, 0.906], ["Ba", 0.0167, 0.8362, 0.5905], ["Ba", 0.2003, 0.4469, 0.8904], ["Nb", 0.7697, 0.7394, 0.7535], ["Ba", 0.4636, 0.0461, 0.584], ["Ba", 0.7662, 0.494, 0.7993], ["O", 0.2487, 0.0382, 0.779], ["Ba", 0.392, 0.4187, 0.9431], ["O", 0.2162, 0.8407, 0.5649], ["O", 0.5074, 0.6899, 0.7346], ["O", 0.4651, 0.4252, 0.7125], ["Nb", 0.571, 0.1588, 0.6475], ["O", 0.0106, 0.8488, 0.8454], ["O", 0.1248, 0.8002, 0.9643], ["Ba", 0.7423, 0.3043, 0.9405], ["O", 0.452, 0.0016, 0.902], ["O", 0.5105, 0.2706, 0.6637], ["O", 0.0267, 0.0322, 0.9639], ["O", 0.7962, 0.6545, 0.5645], ["Ba", 0.0684, 0.6019, 0.9333], ["O", 0.3888, 0.2429, 0.9684], ["O", 0.6392, 0.0083, 0.7259], ["Ba", 0.8059, 0.43, 0.5867], ["O", 0.4504, 0.4403, 0.8769], ["O", 0.9821, 0.3107, 0.9206], ["Nb", 0.5613, 0.713, 0.6494]]}, "definitions": "The barrier for holes is the channel's valence edge less the insulator's, and that for electrons is the insulator's conduction edge less the channel's. By our own rule, the glass's valence edge passes over one filled level for every 20 anions, which in oxides usually puts it 0.2 to 0.7 eV under the highest, and with nitrogen can put it further. Its conduction edge passes over up to as many empty levels that are spread over fewer than ten atoms.", "run_times": ["r²SCAN and HSE06 on the channel's crystal (4 atoms): 11 s on 16 vCPUs (Intel Xeon).", "melt, quench and vibrations of the glass with PET-MAD, 6 runs (98 atoms): 2,192 to 2,291 s each on 4 vCPUs (AMD EPYC).", "r²SCAN relaxation of the glass in the DFT code, 6 runs (98 atoms): 448 to 1,599 s each on 16 vCPUs (AMD EPYC, Intel Xeon).", "levels of the glass in the DFT code, once with HSE06 and twice with dielectric-dependent PBE0, 6 runs (98 atoms): 342 to 1,246 s each on 16 vCPUs (AMD EPYC, Intel Xeon).", "melt and quench of the insulator on the channel with PET-MAD, 10 runs (275 atoms): 850 to 1,820 s each on 16 vCPUs (AMD EPYC, Intel Xeon).", "r²SCAN relaxation of the stack in the DFT code, 10 runs (365 atoms): 582 to 1,491 s each on 16 vCPUs (Intel Xeon)."]}